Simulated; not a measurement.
{"formula": "ErNi10Si2", "space_group": "P4/nmm", "property": "magnetic ground state among collinear orders", "method": {"name": "r²SCAN", "program": "our DFT code", "known_error": "On metals of V to Ni other than oxides and halides in our tests, it told rightly whether a magnet has a net moment or is an antiferromagnet in 82 of 96, made strong magnets' net moments 14% too large on average, and gave moments to 13 of 22 that have no magnetic order. Its competing phases and elements may have used any of our builds. Put on one zero, their energies agreed within 0.13 meV per atom in nine of ten, but about one magnetic run in fifty ended in another state."}, "notes": ["The moments are spins alone, and a site's is that within a sphere whose radius is about 0.4 of its atom's shortest bond.", "A label such as Ni1 counts that element's sites, in the structure's order.", "Moments that are too large can reverse the polarisation's sign, as they do in iron.", "Er is calculated as trivalent, with its 4f electrons held in the core, so their moment and levels are left out. Its PAW file is pslibrary's, regenerated with an added f projector that was set by agreement with VASP.", "In our tests r²SCAN made most magnetic metals' net moments too large, a few by over half. A weak moment can be several times too large, and even a large one may not be real."], "caution": "Some of these results are doubtful; see the notes after them.", "structure": {"origin_choice": 2, "cell": {"a": 8.067, "c": 4.627}, "sites": [["Er", "2c", 0.25, 0.25, 0.2207], ["Ni", "4d", 0, 0, 0], ["Ni", "8i", 0.25, 0.0266, 0.7295], ["Ni", "8i", 0.25, 0.6028, 0.2391], ["Si", "4e", 0, 0, 0.5]], "relaxed_in": "r²SCAN", "starting_structure": "a measured one from the Crystallography Open Database"}, "values": {"magnetic_order_without_4f_moments": "ferromagnetic", "kind_of_order_is_decided_in_this_method": false, "net_moment_without_4f_moments_μB_per_formula_unit": 0.75, "magnetisation_without_4f_moments_T": 0.058, "site_moments_without_4f_moments_μB": {"Ni1": 0.07, "Ni2": 0.03, "Ni3": 0.15}, "spin_polarisation_at_fermi_level_percent_without_4f_moments": -27, "list_of_orders": [{"order": "parallel spins", "energy_meV_per_magnetic_atom": -1.3}, {"order": "no moments", "energy_meV_per_magnetic_atom": 0}]}, "ground_state": {"method": "r²SCAN", "program": "our DFT code", "energy_above_hull_meV_per_atom": 8}, "notes_on_the_results": {"notes": ["By their coarse meshes of k-points, the list's energies can be several meV off.", "The polarisation is averaged over about 0.1 eV, and is negative since it favours the minority spin.", "The magnetic order is undecided, since the lowest states are too close to rank with confidence. One of them has opposed spins and no net moment, and the values are for another. DFT often gives a metal weak moments, outside its 4f shells, that the real one lacks, so this one's may not be real. In the real crystal, ordered 4f spins can induce such weak moments, and set their order.", "No state is clearly lower than this one, of those found from 38 collinear starts. The list's distances and energies, per magnetic atom, are from rougher runs with fewer k-points, on the structure relaxed from parallel spins. With the full k-points, and relaxed only where that promised a gain, the best other state lies 0.1 meV per magnetic atom higher. One rougher run, whose opposed spins are slight within the atomic spheres, ended 0.9 meV per magnetic atom above parallel spins, and isn't counted among the other states. The atoms that count as magnetic here are 2/5 of the Ni."]}}